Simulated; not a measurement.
{"material": "amorphous Si₀.₆Pr₀.₄O₁.₈ on GaN", "family": "amorphous insulators on GaN and silicon carbide", "design": {"channel": "GaN", "host": "Si", "guest": "Pr", "share": 0.4, "nitrogen": 0}, "what": "one periodic stack of amorphous Si₀.₆Pr₀.₄O₁.₈ and GaN(0001), with two interfaces", "formula": "Ga120Pr16H18N120O81Si24", "method": "Quenched from the melt with the learned potential PET-MAD, and partly relaxed in r²SCAN (our DFT code) with the channel's inner planes held. The barriers use this stack's line-up, HSE06 edges for the channel, and dielectric-dependent PBE0 edges for the vibrating glass. The channel is two mirrored halves, whose backs are capped with hydrogen and face each other across a gap.", "check_against_measurements": {"summary": "Barriers for holes were compared with 18 photoemission values from three groups, mostly of simple oxides on GaN. A change of insulator within one group's values was 0.63 eV off, against 1.03 eV for predicting no change, but among the metal oxides alone it was hardly better than predicting no change. Barriers for electrons failed the same check (1.6 eV off, no better than no change), and oxynitrides, the interface's own dipole and the other properties are unchecked.", "properties": {"barrier for holes": {"bar": "missed, with an error in a change of 0.63 eV, where 0.5 was allowed and predicting no change gives 1.03", "least_change_taken_as_resolved": "0.65 eV"}}, "failed": {"barrier for electrons": "an error in a change of 1.63 eV, against a bar of 0.50 and 1.60 for predicting no change"}}, "known_limit": "Against 12 measured cases on GaN and SiC, ten of this method's conduction edges were within about 0.8 eV, as often high as low. MgO's was about 3 eV too low, and that of an oxide of Al and Ti 1.5 eV too high. So a change in the barrier for electrons between insulators was no better than predicting none. Where our DFT code holds a lanthanide's 4f shell in the core, it uses pslibrary's PAW files with an added f projector. That projector was set by agreement with VASP, so a repeat in VASP isn't wholly independent.", "caveats": ["The learned potential treated Pr as La. DFT has Pr with its 4f shell in the core, so the edges leave out any 4f levels.", "By our own rule, a cell is partly crystallised if its cations' strongest Bragg peak is over half a perfect crystal's. Glassy ones have 0.15 to 0.4 of it, and some lie between.", "The hybrid's gaps of these glasses can miss those of real films by about 2 eV either way. Silica's is 9.9 eV against a measured 8.9 (Afanas'ev and Stesmans, 2000), and MgO's barriers on GaN are 2.3 eV for holes and 0.1 for electrons, against a measured 1.2 and 2.8 (Supardan and colleagues, 2019)."], "against_photoemission": "This very pair wasn't compared. In the check's SiO₂ on GaN, the barrier for holes is within 0.1 eV of the median of 2 series of measurements (whose values span 1.2 eV). This design may miss by another amount.", "quench_ps": 13.8, "partly_crystallised": false, "strongest_bragg_peak_of_the_cations": 0.181, "barriers_ev": {"electrons": 2.234, "holes": 1.801}, "r2scan_gap_at_one_k_point_ev": 2.368, "largest_force_left_ev_angstrom": 0.05, "structure_from_learned_potential": {"lattice_angstrom": [[9.567, 5.524, 0.0], [-9.567, 5.524, 0.0], [0.0, 0.0, 46.8]], "sites_fractional": [["Ga", 0.0012, 0.4974, 0.6023], ["Ga", 0.1678, 0.8329, 0.5964], ["Ga", 0.0014, 0.0032, 0.5985], ["Ga", 0.1656, 0.3327, 0.5997], ["Ga", 0.3314, 0.6664, 0.5947], ["Ga", 0.3342, 0.1681, 0.6007], ["Ga", 0.4981, 0.4949, 0.5992], ["Ga", 0.6638, 0.8325, 0.5951], ["Ga", 0.499, 0.0027, 0.5984], ["Ga", 0.667, 0.3315, 0.6018], ["Ga", 0.8254, 0.6681, 0.6022], ["Ga", 0.8328, 0.1607, 0.6011], ["N", 0.1644, 0.6639, 0.5849], ["N", 0.3331, 0.0034, 0.5851], ["N", 0.1681, 0.1678, 0.5854], ["N", 0.3323, 0.5005, 0.5856], ["N", 0.4954, 0.8344, 0.5846], ["N", 0.5026, 0.3307, 0.5857], ["N", 0.6621, 0.6621, 0.5851], ["N", 0.834, 0.9993, 0.5847], ["N", 0.6695, 0.1649, 0.5864], ["N", 0.8348, 0.5039, 0.5888], ["N", 0.9966, 0.8312, 0.5872], ["N", 0.9967, 0.3279, 0.5866], ["Ga", 0.1651, 0.6653, 0.5432], ["Ga", 0.3338, 0.0018, 0.5437], ["Ga", 0.1675, 0.167, 0.544], ["Ga", 0.3333, 0.499, 0.5435], ["Ga", 0.4994, 0.8342, 0.5428], ["Ga", 0.5006, 0.3322, 0.5444], ["Ga", 0.6664, 0.6649, 0.5437], ["Ga", 0.8345, 0.0017, 0.5434], ["Ga", 0.668, 0.1672, 0.5445], ["Ga", 0.8335, 0.5006, 0.5457], ["Ga", 0.9984, 0.8326, 0.5444], ["Ga", 0.9993, 0.3323, 0.5448], ["N", 0.0, 0.5, 0.5304], ["N", 0.1667, 0.8333, 0.5304], ["N", 0.0, 0.0, 0.5304], ["N", 0.1667, 0.3333, 0.5304], ["N", 0.3333, 0.6667, 0.5304], ["N", 0.3333, 0.1667, 0.5304], ["N", 0.5, 0.5, 0.5304], ["N", 0.6667, 0.8333, 0.5304], ["N", 0.5, 0.0, 0.5304], ["N", 0.6667, 0.3333, 0.5304], ["N", 0.8333, 0.6667, 0.5304], ["N", 0.8333, 0.1667, 0.5304], ["Ga", 0.0, 0.5, 0.4885], ["Ga", 0.1667, 0.8333, 0.4885], ["Ga", 0.0, 0.0, 0.4885], ["Ga", 0.1667, 0.3333, 0.4885], ["Ga", 0.3333, 0.6667, 0.4885], ["Ga", 0.3333, 0.1667, 0.4885], ["Ga", 0.5, 0.5, 0.4885], ["Ga", 0.6667, 0.8333, 0.4885], ["Ga", 0.5, 0.0, 0.4885], ["Ga", 0.6667, 0.3333, 0.4885], ["Ga", 0.8333, 0.6667, 0.4885], ["Ga", 0.8333, 0.1667, 0.4885], ["N", 0.1667, 0.6667, 0.4749], ["N", 0.3333, 1.0, 0.4749], ["N", 0.1667, 0.1667, 0.4749], ["N", 0.3333, 0.5, 0.4749], ["N", 0.5, 0.8333, 0.4749], ["N", 0.5, 0.3333, 0.4749], ["N", 0.6667, 0.6667, 0.4749], ["N", 0.8333, 1.0, 0.4749], ["N", 0.6667, 0.1667, 0.4749], ["N", 0.8333, 0.5, 0.4749], ["N", 0.0, 0.8333, 0.4749], ["N", 1.0, 0.3333, 0.4749], ["Ga", 0.1667, 0.6667, 0.433], ["Ga", 0.3333, 1.0, 0.433], ["Ga", 0.1667, 0.1667, 0.433], ["Ga", 0.3333, 0.5, 0.433], ["Ga", 0.5, 0.8333, 0.433], ["Ga", 0.5, 0.3333, 0.433], ["Ga", 0.6667, 0.6667, 0.433], ["Ga", 0.8333, 1.0, 0.433], ["Ga", 0.6667, 0.1667, 0.433], ["Ga", 0.8333, 0.5, 0.433], ["Ga", 0.0, 0.8333, 0.433], ["Ga", 1.0, 0.3333, 0.433], ["N", 0.0, 0.5, 0.4194], ["N", 0.1667, 0.8333, 0.4194], ["N", 0.0, 0.0, 0.4194], ["N", 0.1667, 0.3333, 0.4194], ["N", 0.3333, 0.6667, 0.4194], ["N", 0.3333, 0.1667, 0.4194], ["N", 0.5, 0.5, 0.4194], ["N", 0.6667, 0.8333, 0.4194], ["N", 0.5, 0.0, 0.4194], ["N", 0.6667, 0.3333, 0.4194], ["N", 0.8333, 0.6667, 0.4194], ["N", 0.8333, 0.1667, 0.4194], ["Ga", 0.0, 0.5, 0.3775], ["Ga", 0.1667, 0.8333, 0.3775], ["Ga", 0.0, 0.0, 0.3775], ["Ga", 0.1667, 0.3333, 0.3775], ["Ga", 0.3333, 0.6667, 0.3775], ["Ga", 0.3333, 0.1667, 0.3775], ["Ga", 0.5, 0.5, 0.3775], ["Ga", 0.6667, 0.8333, 0.3775], ["Ga", 0.5, 0.0, 0.3775], ["Ga", 0.6667, 0.3333, 0.3775], ["Ga", 0.8333, 0.6667, 0.3775], ["Ga", 0.8333, 0.1667, 0.3775], ["N", 0.1667, 0.6667, 0.3639], ["N", 0.3333, 1.0, 0.3639], ["N", 0.1667, 0.1667, 0.3639], ["N", 0.3333, 0.5, 0.3639], ["N", 0.5, 0.8333, 0.3639], ["N", 0.5, 0.3333, 0.3639], ["N", 0.6667, 0.6667, 0.3639], ["N", 0.8333, 1.0, 0.3639], ["N", 0.6667, 0.1667, 0.3639], ["N", 0.8333, 0.5, 0.3639], ["N", 0.0, 0.8333, 0.3639], ["N", 1.0, 0.3333, 0.3639], ["H", 0.3333, 1.0, 0.3421], ["H", 0.1667, 0.1667, 0.3421], ["H", 0.3333, 0.5, 0.3421], ["H", 0.5, 0.8333, 0.3421], ["H", 0.6667, 0.6667, 0.3421], ["H", 0.6667, 0.1667, 0.3421], ["H", 0.8333, 0.5, 0.3421], ["H", 0.0, 0.8333, 0.3421], ["H", 1.0, 0.3333, 0.3421], ["Ga", 0.9994, 0.4998, 0.0031], ["Ga", 0.169, 0.8341, 0.0005], ["Ga", 0.0015, 0.0048, 0.002], ["Ga", 0.1674, 0.3363, 0.002], ["Ga", 0.3331, 0.6719, 0.9992], ["Ga", 0.3327, 0.1711, 0.9987], ["Ga", 0.5016, 0.5007, 0.9978], ["Ga", 0.6688, 0.83, 0.9983], ["Ga", 0.51, 0.9976, 0.9994], ["Ga", 0.6626, 0.3297, 0.9994], ["Ga", 0.8369, 0.6703, 0.0022], ["Ga", 0.8355, 0.1684, 0.0017], ["N", 0.1641, 0.6681, 0.0148], ["N", 0.339, 0.0021, 0.0113], ["N", 0.1684, 0.1703, 0.0143], ["N", 0.336, 0.5044, 0.0125], ["N", 0.5041, 0.8311, 0.0138], ["N", 0.4994, 0.3345, 0.0132], ["N", 0.667, 0.6647, 0.0135], ["N", 0.8318, 0.9997, 0.0137], ["N", 0.6693, 0.1684, 0.014], ["N", 0.8296, 0.4981, 0.0132], ["N", 0.0047, 0.8374, 0.015], ["N", 0.0006, 0.3335, 0.0156], ["Ga", 0.167, 0.6674, 0.056], ["Ga", 0.3347, 0.0007, 0.0545], ["Ga", 0.1674, 0.1672, 0.0559], ["Ga", 0.3347, 0.5014, 0.0548], ["Ga", 0.5009, 0.833, 0.0551], ["Ga", 0.4999, 0.3339, 0.0549], ["Ga", 0.6658, 0.6664, 0.0552], ["Ga", 0.8323, 0.9993, 0.0555], ["Ga", 0.6668, 0.167, 0.0556], ["Ga", 0.832, 0.4992, 0.0555], ["Ga", 0.0011, 0.8338, 0.0562], ["Ga", 0.0001, 0.3328, 0.0566], ["N", 0.0, 0.5, 0.0692], ["N", 0.1667, 0.8333, 0.0692], ["N", 0.0, 0.0, 0.0692], ["N", 0.1667, 0.3333, 0.0692], ["N", 0.3333, 0.6667, 0.0692], ["N", 0.3333, 0.1667, 0.0692], ["N", 0.5, 0.5, 0.0692], ["N", 0.6667, 0.8333, 0.0692], ["N", 0.5, 0.0, 0.0692], ["N", 0.6667, 0.3333, 0.0692], ["N", 0.8333, 0.6667, 0.0692], ["N", 0.8333, 0.1667, 0.0692], ["Ga", 0.0, 0.5, 0.111], ["Ga", 0.1667, 0.8333, 0.111], ["Ga", 0.0, 0.0, 0.111], ["Ga", 0.1667, 0.3333, 0.111], ["Ga", 0.3333, 0.6667, 0.111], ["Ga", 0.3333, 0.1667, 0.111], ["Ga", 0.5, 0.5, 0.111], ["Ga", 0.6667, 0.8333, 0.111], ["Ga", 0.5, 0.0, 0.111], ["Ga", 0.6667, 0.3333, 0.111], ["Ga", 0.8333, 0.6667, 0.111], ["Ga", 0.8333, 0.1667, 0.111], ["N", 0.1667, 0.6667, 0.1247], ["N", 0.3333, 1.0, 0.1247], ["N", 0.1667, 0.1667, 0.1247], ["N", 0.3333, 0.5, 0.1247], ["N", 0.5, 0.8333, 0.1247], ["N", 0.5, 0.3333, 0.1247], ["N", 0.6667, 0.6667, 0.1247], ["N", 0.8333, 1.0, 0.1247], ["N", 0.6667, 0.1667, 0.1247], ["N", 0.8333, 0.5, 0.1247], ["N", 0.0, 0.8333, 0.1247], ["N", 1.0, 0.3333, 0.1247], ["Ga", 0.1667, 0.6667, 0.1665], ["Ga", 0.3333, 1.0, 0.1665], ["Ga", 0.1667, 0.1667, 0.1665], ["Ga", 0.3333, 0.5, 0.1665], ["Ga", 0.5, 0.8333, 0.1665], ["Ga", 0.5, 0.3333, 0.1665], ["Ga", 0.6667, 0.6667, 0.1665], ["Ga", 0.8333, 1.0, 0.1665], ["Ga", 0.6667, 0.1667, 0.1665], ["Ga", 0.8333, 0.5, 0.1665], ["Ga", 0.0, 0.8333, 0.1665], ["Ga", 1.0, 0.3333, 0.1665], ["N", 0.0, 0.5, 0.1802], ["N", 0.1667, 0.8333, 0.1802], ["N", 0.0, 0.0, 0.1802], ["N", 0.1667, 0.3333, 0.1802], ["N", 0.3333, 0.6667, 0.1802], ["N", 0.3333, 0.1667, 0.1802], ["N", 0.5, 0.5, 0.1802], ["N", 0.6667, 0.8333, 0.1802], ["N", 0.5, 0.0, 0.1802], ["N", 0.6667, 0.3333, 0.1802], ["N", 0.8333, 0.6667, 0.1802], ["N", 0.8333, 0.1667, 0.1802], ["Ga", 0.0, 0.5, 0.222], ["Ga", 0.1667, 0.8333, 0.222], ["Ga", 0.0, 0.0, 0.222], ["Ga", 0.1667, 0.3333, 0.222], ["Ga", 0.3333, 0.6667, 0.222], ["Ga", 0.3333, 0.1667, 0.222], ["Ga", 0.5, 0.5, 0.222], ["Ga", 0.6667, 0.8333, 0.222], ["Ga", 0.5, 0.0, 0.222], ["Ga", 0.6667, 0.3333, 0.222], ["Ga", 0.8333, 0.6667, 0.222], ["Ga", 0.8333, 0.1667, 0.222], ["N", 0.1667, 0.6667, 0.2357], ["N", 0.3333, 1.0, 0.2357], ["N", 0.1667, 0.1667, 0.2357], ["N", 0.3333, 0.5, 0.2357], ["N", 0.5, 0.8333, 0.2357], ["N", 0.5, 0.3333, 0.2357], ["N", 0.6667, 0.6667, 0.2357], ["N", 0.8333, 1.0, 0.2357], ["N", 0.6667, 0.1667, 0.2357], ["N", 0.8333, 0.5, 0.2357], ["N", 0.0, 0.8333, 0.2357], ["N", 1.0, 0.3333, 0.2357], ["H", 0.3333, 1.0, 0.2575], ["H", 0.1667, 0.1667, 0.2575], ["H", 0.3333, 0.5, 0.2575], ["H", 0.5, 0.8333, 0.2575], ["H", 0.6667, 0.6667, 0.2575], ["H", 0.6667, 0.1667, 0.2575], ["H", 0.8333, 0.5, 0.2575], ["H", 0.0, 0.8333, 0.2575], ["H", 1.0, 0.3333, 0.2575], ["O", 0.3612, 0.7336, 0.652], ["Si", 0.3373, 0.8719, 0.6529], ["O", 0.9191, 0.5221, 0.841], ["O", 0.0036, 0.9923, 0.9627], ["O", 0.7838, 0.4887, 0.7281], ["O", 0.0477, 0.1955, 0.8416], ["O", 0.4092, 0.6767, 0.861], ["O", 0.6402, 0.6223, 0.7279], ["O", 0.8289, 0.6855, 0.7671], ["O", 0.6511, 0.8363, 0.6332], ["O", 0.5686, 0.6805, 0.6763], ["O", 0.5086, 0.4785, 0.8795], ["O", 0.8342, 0.1294, 0.6422], ["Pr", 0.8246, 0.0833, 0.8012], ["O", 0.9854, 0.7934, 0.8158], ["Si", 0.0018, 0.8548, 0.952], ["O", 0.3454, 0.9829, 0.83], ["O", 0.1954, 0.8334, 0.6352], ["Si", 0.3822, 0.1403, 0.826], ["O", 0.987, 0.6428, 0.6904], ["O", 0.8725, 0.0943, 0.8832], ["Si", 0.0217, 0.1182, 0.8731], ["O", 0.8391, 0.2846, 0.8244], ["O", 0.7892, 0.4881, 0.9214], ["Si", 0.9144, 0.0587, 0.6599], ["Si", 0.943, 0.4382, 0.8096], ["Pr", 0.0672, 0.1077, 0.7373], ["O", 0.8234, 0.6904, 0.8613], ["O", 0.8327, 0.0151, 0.7543], ["O", 0.5213, 0.2925, 0.9108], ["O", 0.5858, 0.9175, 0.8101], ["Pr", 0.3905, 0.0442, 0.9365], ["Pr", 0.8698, 0.3172, 0.8767], ["O", 0.8166, 0.9005, 0.6765], ["Pr", 0.5767, 0.6599, 0.833], ["O", 0.5449, 0.9992, 0.9608], ["O", 0.2402, 0.1489, 0.824], ["Si", 0.0698, 0.4253, 0.7519], ["O", 0.5768, 0.4177, 0.7611], ["Pr", 0.0526, 0.8558, 0.6731], ["O", 0.6018, 0.7762, 0.9015], ["Si", 0.5371, 0.3512, 0.8773], ["O", 0.3553, 0.6864, 0.8075], ["Pr", 0.3085, 0.3459, 0.9272], ["O", 0.0911, 0.7528, 0.8807], ["O", 0.111, 0.3387, 0.7302], ["Si", 0.493, 0.8002, 0.7872], ["Si", 0.6771, 0.331, 0.9283], ["O", 0.9972, 0.4721, 0.964], ["Si", 0.9155, 0.5069, 0.7099], ["O", 0.3796, 0.8218, 0.9], ["Si", 0.0893, 0.8887, 0.8918], ["O", 0.4774, 0.9974, 0.6381], ["O", 0.1432, 0.3402, 0.962], ["Si", 0.1646, 0.2333, 0.8155], ["O", 0.0682, 0.1718, 0.7882], ["O", 0.8684, 0.3604, 0.6936], ["O", 0.0177, 0.9518, 0.8655], ["O", 0.4675, 0.2092, 0.7969], ["Pr", 0.3896, 0.4619, 0.7286], ["O", 0.0191, 0.3737, 0.9169], ["O", 0.1156, 0.8117, 0.7684], ["O", 0.0495, 0.4908, 0.6383], ["Si", 0.782, 0.5365, 0.846], ["Pr", 0.1621, 0.6434, 0.9288], ["O", 0.1097, 0.5035, 0.8209], ["Pr", 0.2709, 0.7805, 0.8495], ["O", 0.3155, 0.251, 0.7553], ["O", 0.3206, 0.1783, 0.9597], ["O", 0.0013, 0.0155, 0.638], ["O", 0.5426, 0.8917, 0.6934], ["O", 0.3038, 0.7092, 0.9632], ["Si", 0.4357, 0.7091, 0.8953], ["O", 0.4557, 0.2271, 0.855], ["O", 0.7977, 0.7022, 0.6417], ["Si", 0.7058, 0.7663, 0.6556], ["O", 0.6289, 0.2903, 0.9607], ["Pr", 0.6822, 0.6403, 0.9282], ["O", 0.3283, 0.1855, 0.64], ["O", 0.3285, 0.3464, 0.6856], ["O", 0.117, 0.9573, 0.7157], ["O", 0.3024, 0.9092, 0.6837], ["Si", 0.3393, 0.3306, 0.6514], ["Pr", 0.6644, 0.1717, 0.6725], ["Si", 0.9721, 0.7155, 0.7841], ["O", 0.8063, 0.8798, 0.8295], ["O", 0.6875, 0.8223, 0.9594], ["O", 0.6768, 0.5255, 0.8217], ["Pr", 0.1061, 0.4175, 0.6762], ["O", 0.1457, 0.8489, 0.9588], ["Pr", 0.707, 0.9941, 0.9301], ["O", 0.3314, 0.5701, 0.9132], ["Si", 0.4584, 0.2482, 0.7635], ["O", 0.2237, 0.5174, 0.768], ["O", 0.8714, 0.7071, 0.9631], ["Si", 0.7124, 0.556, 0.7474], ["Si", 0.2403, 0.5229, 0.8022], ["O", 0.4743, 0.4654, 0.6375], ["O", 0.0408, 0.5292, 0.7326], ["O", 0.7017, 0.4075, 0.8689], ["Si", 0.4527, 0.7337, 0.6805], ["O", 0.9974, 0.1573, 0.6861], ["O", 0.4617, 0.8495, 0.7574], ["Si", 0.9092, 0.8301, 0.8409], ["O", 0.9384, 0.5563, 0.7893], ["O", 0.5061, 0.4994, 0.9582], ["Pr", 0.2961, 0.9093, 0.7347], ["O", 0.2782, 0.4059, 0.8138], ["O", 0.8671, 0.1911, 0.9613], ["Pr", 0.6595, 0.8423, 0.7314], ["O", 0.959, 0.3509, 0.778], ["O", 0.6993, 0.2106, 0.9123], ["O", 0.9719, 0.8442, 0.9172], ["O", 0.1995, 0.3346, 0.6385], ["O", 0.24, 0.0085, 0.8997], ["O", 0.5621, 0.7034, 0.7802], ["O", 0.672, 0.301, 0.6396], ["Si", 0.0006, 0.3369, 0.9506], ["O", 0.149, 0.1986, 0.8936], ["O", 0.3399, 0.6193, 0.7023], ["O", 0.4718, 0.1422, 0.7421]]}, "structure_after_r2scan": {"lattice_angstrom": [[9.567, 5.524, 0.0], [-9.567, 5.524, 0.0], [0.0, 0.0, 46.8]], "sites_fractional": [["Ga", 0.0009, 0.4983, 0.603], ["Ga", 0.1662, 0.8332, 0.5962], ["Ga", 0.0011, 0.0034, 0.5986], ["Ga", 0.1649, 0.3335, 0.6], ["Ga", 0.3306, 0.6671, 0.597], ["Ga", 0.3335, 0.1691, 0.6011], ["Ga", 0.4963, 0.4947, 0.5995], ["Ga", 0.663, 0.8329, 0.5951], ["Ga", 0.4973, 0.0031, 0.5988], ["Ga", 0.6666, 0.3323, 0.6017], ["Ga", 0.8246, 0.668, 0.602], ["Ga", 0.8322, 0.1609, 0.6007], ["N", 0.1648, 0.6648, 0.5852], ["N", 0.3322, 0.0043, 0.5852], ["N", 0.1675, 0.1684, 0.5856], ["N", 0.3313, 0.5016, 0.5859], ["N", 0.4942, 0.8347, 0.585], ["N", 0.5014, 0.3312, 0.5857], ["N", 0.661, 0.6622, 0.5853], ["N", 0.8339, 0.9996, 0.5847], ["N", 0.6683, 0.1643, 0.5865], ["N", 0.8347, 0.5045, 0.5886], ["N", 0.9954, 0.8317, 0.587], ["N", 0.9961, 0.3286, 0.5868], ["Ga", 0.1656, 0.6652, 0.5437], ["Ga", 0.3339, 0.0021, 0.5438], ["Ga", 0.1676, 0.1673, 0.5443], ["Ga", 0.3331, 0.4998, 0.544], ["Ga", 0.4985, 0.8339, 0.5433], ["Ga", 0.5004, 0.3324, 0.5445], ["Ga", 0.6662, 0.6647, 0.5438], ["Ga", 0.8346, 0.0017, 0.5435], ["Ga", 0.6676, 0.1669, 0.5446], ["Ga", 0.8338, 0.5008, 0.5458], ["Ga", 0.9981, 0.8326, 0.5444], ["Ga", 0.9994, 0.3326, 0.5449], ["N", 0.0, 0.5, 0.5304], ["N", 0.1667, 0.8333, 0.5304], ["N", 0.0, 0.0, 0.5304], ["N", 0.1667, 0.3333, 0.5304], ["N", 0.3333, 0.6667, 0.5304], ["N", 0.3333, 0.1667, 0.5304], ["N", 0.5, 0.5, 0.5304], ["N", 0.6667, 0.8333, 0.5304], ["N", 0.5, 0.0, 0.5304], ["N", 0.6667, 0.3333, 0.5304], ["N", 0.8333, 0.6667, 0.5304], ["N", 0.8333, 0.1667, 0.5304], ["Ga", 0.0, 0.5, 0.4885], ["Ga", 0.1667, 0.8333, 0.4885], ["Ga", 0.0, 0.0, 0.4885], ["Ga", 0.1667, 0.3333, 0.4885], ["Ga", 0.3333, 0.6667, 0.4885], ["Ga", 0.3333, 0.1667, 0.4885], ["Ga", 0.5, 0.5, 0.4885], ["Ga", 0.6667, 0.8333, 0.4885], ["Ga", 0.5, 0.0, 0.4885], ["Ga", 0.6667, 0.3333, 0.4885], ["Ga", 0.8333, 0.6667, 0.4885], ["Ga", 0.8333, 0.1667, 0.4885], ["N", 0.1667, 0.6667, 0.4749], ["N", 0.3333, 1.0, 0.4749], ["N", 0.1667, 0.1667, 0.4749], ["N", 0.3333, 0.5, 0.4749], ["N", 0.5, 0.8333, 0.4749], ["N", 0.5, 0.3333, 0.4749], ["N", 0.6667, 0.6667, 0.4749], ["N", 0.8333, 1.0, 0.4749], ["N", 0.6667, 0.1667, 0.4749], ["N", 0.8333, 0.5, 0.4749], ["N", 0.0, 0.8333, 0.4749], ["N", 1.0, 0.3333, 0.4749], ["Ga", 0.1667, 0.6667, 0.433], ["Ga", 0.3333, 1.0, 0.433], ["Ga", 0.1667, 0.1667, 0.433], ["Ga", 0.3333, 0.5, 0.433], ["Ga", 0.5, 0.8333, 0.433], ["Ga", 0.5, 0.3333, 0.433], ["Ga", 0.6667, 0.6667, 0.433], ["Ga", 0.8333, 1.0, 0.433], ["Ga", 0.6667, 0.1667, 0.433], ["Ga", 0.8333, 0.5, 0.433], ["Ga", 0.0, 0.8333, 0.433], ["Ga", 1.0, 0.3333, 0.433], ["N", 0.0, 0.5, 0.4194], ["N", 0.1667, 0.8333, 0.4194], ["N", 0.0, 0.0, 0.4194], ["N", 0.1667, 0.3333, 0.4194], ["N", 0.3333, 0.6667, 0.4194], ["N", 0.3333, 0.1667, 0.4194], ["N", 0.5, 0.5, 0.4194], ["N", 0.6667, 0.8333, 0.4194], ["N", 0.5, 0.0, 0.4194], ["N", 0.6667, 0.3333, 0.4194], ["N", 0.8333, 0.6667, 0.4194], ["N", 0.8333, 0.1667, 0.4194], ["Ga", 0.0, 0.5, 0.3775], ["Ga", 0.1667, 0.8333, 0.3775], ["Ga", 0.0, 0.0, 0.3775], ["Ga", 0.1667, 0.3333, 0.3775], ["Ga", 0.3333, 0.6667, 0.3775], ["Ga", 0.3333, 0.1667, 0.3775], ["Ga", 0.5, 0.5, 0.3775], ["Ga", 0.6667, 0.8333, 0.3775], ["Ga", 0.5, 0.0, 0.3775], ["Ga", 0.6667, 0.3333, 0.3775], ["Ga", 0.8333, 0.6667, 0.3775], ["Ga", 0.8333, 0.1667, 0.3775], ["N", 0.1667, 0.6667, 0.3639], ["N", 0.3333, 1.0, 0.3639], ["N", 0.1667, 0.1667, 0.3639], ["N", 0.3333, 0.5, 0.3639], ["N", 0.5, 0.8333, 0.3639], ["N", 0.5, 0.3333, 0.3639], ["N", 0.6667, 0.6667, 0.3639], ["N", 0.8333, 1.0, 0.3639], ["N", 0.6667, 0.1667, 0.3639], ["N", 0.8333, 0.5, 0.3639], ["N", 0.0, 0.8333, 0.3639], ["N", 1.0, 0.3333, 0.3639], ["H", 0.3333, 1.0, 0.3421], ["H", 0.1667, 0.1667, 0.3421], ["H", 0.3333, 0.5, 0.3421], ["H", 0.5, 0.8333, 0.3421], ["H", 0.6667, 0.6667, 0.3421], ["H", 0.6667, 0.1667, 0.3421], ["H", 0.8333, 0.5, 0.3421], ["H", 0.0, 0.8333, 0.3421], ["H", 1.0, 0.3333, 0.3421], ["Ga", 0.0002, 0.5, 0.0023], ["Ga", 0.17, 0.8334, 0.0004], ["Ga", 0.0022, 0.0034, 0.0013], ["Ga", 0.1676, 0.3362, 0.0012], ["Ga", 0.3345, 0.671, 0.9989], ["Ga", 0.333, 0.1723, 0.9987], ["Ga", 0.5022, 0.5005, 0.9977], ["Ga", 0.6704, 0.8305, 0.9982], ["Ga", 0.5104, 0.9968, 0.9988], ["Ga", 0.6623, 0.3282, 0.9993], ["Ga", 0.8374, 0.6695, 0.002], ["Ga", 0.8369, 0.1685, 0.0011], ["N", 0.165, 0.6676, 0.0145], ["N", 0.3396, 0.0025, 0.0111], ["N", 0.1677, 0.1701, 0.0141], ["N", 0.3361, 0.503, 0.0125], ["N", 0.5051, 0.8312, 0.0137], ["N", 0.5004, 0.3345, 0.0134], ["N", 0.6681, 0.6646, 0.0135], ["N", 0.8342, 0.0007, 0.0135], ["N", 0.6702, 0.1672, 0.0137], ["N", 0.8301, 0.4972, 0.013], ["N", 0.0056, 0.8367, 0.0148], ["N", 0.0014, 0.3339, 0.0152], ["Ga", 0.167, 0.6673, 0.0558], ["Ga", 0.3348, 0.0008, 0.0543], ["Ga", 0.1671, 0.1673, 0.0556], ["Ga", 0.3345, 0.5011, 0.0547], ["Ga", 0.501, 0.8331, 0.055], ["Ga", 0.5, 0.3341, 0.0549], ["Ga", 0.6659, 0.6663, 0.0551], ["Ga", 0.8327, 0.9996, 0.0553], ["Ga", 0.6669, 0.1667, 0.0553], ["Ga", 0.8321, 0.499, 0.0553], ["Ga", 0.0012, 0.8339, 0.056], ["Ga", 0.0002, 0.3329, 0.0562], ["N", 0.0, 0.5, 0.0692], ["N", 0.1667, 0.8333, 0.0692], ["N", 0.0, 0.0, 0.0692], ["N", 0.1667, 0.3333, 0.0692], ["N", 0.3333, 0.6667, 0.0692], ["N", 0.3333, 0.1667, 0.0692], ["N", 0.5, 0.5, 0.0692], ["N", 0.6667, 0.8333, 0.0692], ["N", 0.5, 0.0, 0.0692], ["N", 0.6667, 0.3333, 0.0692], ["N", 0.8333, 0.6667, 0.0692], ["N", 0.8333, 0.1667, 0.0692], ["Ga", 0.0, 0.5, 0.111], ["Ga", 0.1667, 0.8333, 0.111], ["Ga", 0.0, 0.0, 0.111], ["Ga", 0.1667, 0.3333, 0.111], ["Ga", 0.3333, 0.6667, 0.111], ["Ga", 0.3333, 0.1667, 0.111], ["Ga", 0.5, 0.5, 0.111], ["Ga", 0.6667, 0.8333, 0.111], ["Ga", 0.5, 0.0, 0.111], ["Ga", 0.6667, 0.3333, 0.111], ["Ga", 0.8333, 0.6667, 0.111], ["Ga", 0.8333, 0.1667, 0.111], ["N", 0.1667, 0.6667, 0.1247], ["N", 0.3333, 1.0, 0.1247], ["N", 0.1667, 0.1667, 0.1247], ["N", 0.3333, 0.5, 0.1247], ["N", 0.5, 0.8333, 0.1247], ["N", 0.5, 0.3333, 0.1247], ["N", 0.6667, 0.6667, 0.1247], ["N", 0.8333, 1.0, 0.1247], ["N", 0.6667, 0.1667, 0.1247], ["N", 0.8333, 0.5, 0.1247], ["N", 0.0, 0.8333, 0.1247], ["N", 1.0, 0.3333, 0.1247], ["Ga", 0.1667, 0.6667, 0.1665], ["Ga", 0.3333, 1.0, 0.1665], ["Ga", 0.1667, 0.1667, 0.1665], ["Ga", 0.3333, 0.5, 0.1665], ["Ga", 0.5, 0.8333, 0.1665], ["Ga", 0.5, 0.3333, 0.1665], ["Ga", 0.6667, 0.6667, 0.1665], ["Ga", 0.8333, 1.0, 0.1665], ["Ga", 0.6667, 0.1667, 0.1665], ["Ga", 0.8333, 0.5, 0.1665], ["Ga", 0.0, 0.8333, 0.1665], ["Ga", 1.0, 0.3333, 0.1665], ["N", 0.0, 0.5, 0.1802], ["N", 0.1667, 0.8333, 0.1802], ["N", 0.0, 0.0, 0.1802], ["N", 0.1667, 0.3333, 0.1802], ["N", 0.3333, 0.6667, 0.1802], ["N", 0.3333, 0.1667, 0.1802], ["N", 0.5, 0.5, 0.1802], ["N", 0.6667, 0.8333, 0.1802], ["N", 0.5, 0.0, 0.1802], ["N", 0.6667, 0.3333, 0.1802], ["N", 0.8333, 0.6667, 0.1802], ["N", 0.8333, 0.1667, 0.1802], ["Ga", 0.0, 0.5, 0.222], ["Ga", 0.1667, 0.8333, 0.222], ["Ga", 0.0, 0.0, 0.222], ["Ga", 0.1667, 0.3333, 0.222], ["Ga", 0.3333, 0.6667, 0.222], ["Ga", 0.3333, 0.1667, 0.222], ["Ga", 0.5, 0.5, 0.222], ["Ga", 0.6667, 0.8333, 0.222], ["Ga", 0.5, 0.0, 0.222], ["Ga", 0.6667, 0.3333, 0.222], ["Ga", 0.8333, 0.6667, 0.222], ["Ga", 0.8333, 0.1667, 0.222], ["N", 0.1667, 0.6667, 0.2357], ["N", 0.3333, 1.0, 0.2357], ["N", 0.1667, 0.1667, 0.2357], ["N", 0.3333, 0.5, 0.2357], ["N", 0.5, 0.8333, 0.2357], ["N", 0.5, 0.3333, 0.2357], ["N", 0.6667, 0.6667, 0.2357], ["N", 0.8333, 1.0, 0.2357], ["N", 0.6667, 0.1667, 0.2357], ["N", 0.8333, 0.5, 0.2357], ["N", 0.0, 0.8333, 0.2357], ["N", 1.0, 0.3333, 0.2357], ["H", 0.3333, 1.0, 0.2575], ["H", 0.1667, 0.1667, 0.2575], ["H", 0.3333, 0.5, 0.2575], ["H", 0.5, 0.8333, 0.2575], ["H", 0.6667, 0.6667, 0.2575], ["H", 0.6667, 0.1667, 0.2575], ["H", 0.8333, 0.5, 0.2575], ["H", 0.0, 0.8333, 0.2575], ["H", 1.0, 0.3333, 0.2575], ["O", 0.3597, 0.7339, 0.6493], ["Si", 0.3301, 0.8696, 0.6527], ["O", 0.9036, 0.5077, 0.8407], ["O", 0.0085, 0.9871, 0.9623], ["O", 0.7739, 0.4734, 0.7305], ["O", 0.0449, 0.1883, 0.8418], ["O", 0.428, 0.6857, 0.859], ["O", 0.6425, 0.6231, 0.7255], ["O", 0.8185, 0.6785, 0.7676], ["O", 0.6541, 0.8397, 0.6332], ["O", 0.5659, 0.6801, 0.6755], ["O", 0.5097, 0.4774, 0.8893], ["O", 0.8324, 0.1271, 0.642], ["Pr", 0.8186, 0.0799, 0.7988], ["O", 0.9804, 0.7869, 0.8157], ["Si", 0.0033, 0.8483, 0.9513], ["O", 0.3792, 0.0091, 0.8328], ["O", 0.1892, 0.8357, 0.6351], ["Si", 0.3816, 0.1517, 0.8266], ["O", 0.9589, 0.636, 0.6912], ["O", 0.871, 0.0928, 0.8838], ["Si", 0.0197, 0.1141, 0.8736], ["O", 0.8312, 0.2732, 0.8237], ["O", 0.7744, 0.4814, 0.921], ["Si", 0.9126, 0.0568, 0.66], ["Si", 0.933, 0.4295, 0.8095], ["Pr", 0.0583, 0.1105, 0.7361], ["O", 0.8187, 0.685, 0.8611], ["O", 0.8226, 0.0113, 0.7516], ["O", 0.5121, 0.268, 0.9106], ["O", 0.585, 0.8916, 0.8045], ["Pr", 0.3812, 0.0419, 0.9372], ["Pr", 0.8638, 0.3127, 0.876], ["O", 0.8149, 0.8989, 0.6769], ["Pr", 0.5796, 0.6718, 0.8259], ["O", 0.5383, 0.9949, 0.9601], ["O", 0.2261, 0.1294, 0.8214], ["Si", 0.0622, 0.4243, 0.7512], ["O", 0.5606, 0.4206, 0.7594], ["Pr", 0.0431, 0.8479, 0.6728], ["O", 0.6021, 0.7764, 0.903], ["Si", 0.5298, 0.3501, 0.8797], ["O", 0.3445, 0.6802, 0.807], ["Pr", 0.3109, 0.3487, 0.9268], ["O", 0.0927, 0.7455, 0.8783], ["O", 0.1083, 0.3419, 0.7294], ["Si", 0.4704, 0.7818, 0.7827], ["Si", 0.6712, 0.3227, 0.9283], ["O", 0.9988, 0.474, 0.9631], ["Si", 0.9033, 0.4999, 0.7102], ["O", 0.3813, 0.8182, 0.8983], ["Si", 0.0892, 0.88, 0.8903], ["O", 0.4707, 0.9989, 0.6387], ["O", 0.1435, 0.3415, 0.961], ["Si", 0.1548, 0.2211, 0.8146], ["O", 0.0551, 0.1602, 0.7876], ["O", 0.8648, 0.3553, 0.6938], ["O", 0.0136, 0.9451, 0.8655], ["O", 0.4658, 0.2264, 0.7977], ["Pr", 0.3852, 0.465, 0.7299], ["O", 0.0192, 0.3786, 0.9158], ["O", 0.1069, 0.804, 0.768], ["O", 0.0503, 0.4964, 0.6389], ["Si", 0.7709, 0.5298, 0.8458], ["Pr", 0.1679, 0.6396, 0.9274], ["O", 0.0986, 0.4932, 0.8211], ["Pr", 0.2907, 0.7974, 0.8501], ["O", 0.3027, 0.2509, 0.7552], ["O", 0.3181, 0.1809, 0.96], ["O", 0.9994, 0.0124, 0.6384], ["O", 0.5382, 0.889, 0.6911], ["O", 0.3093, 0.7033, 0.9626], ["Si", 0.44, 0.7063, 0.8937], ["O", 0.4317, 0.252, 0.8548], ["O", 0.7978, 0.7031, 0.6416], ["Si", 0.7049, 0.7659, 0.6554], ["O", 0.6252, 0.2834, 0.9609], ["Pr", 0.6817, 0.6403, 0.9284], ["O", 0.3267, 0.1878, 0.6402], ["O", 0.3224, 0.3474, 0.6861], ["O", 0.11, 0.9598, 0.7146], ["O", 0.2876, 0.8898, 0.6841], ["Si", 0.3355, 0.3315, 0.652], ["Pr", 0.6691, 0.1688, 0.671], ["Si", 0.9641, 0.708, 0.784], ["O", 0.8059, 0.8784, 0.8285], ["O", 0.6956, 0.8278, 0.9598], ["O", 0.6684, 0.524, 0.8215], ["Pr", 0.1052, 0.4131, 0.677], ["O", 0.1483, 0.8435, 0.9582], ["Pr", 0.7016, 0.9917, 0.9298], ["O", 0.3254, 0.5661, 0.9101], ["Si", 0.4464, 0.2506, 0.7639], ["O", 0.2138, 0.5148, 0.768], ["O", 0.8721, 0.7028, 0.9629], ["Si", 0.7054, 0.553, 0.7466], ["Si", 0.2287, 0.5137, 0.8023], ["O", 0.4699, 0.4667, 0.6377], ["O", 0.0354, 0.529, 0.7317], ["O", 0.6884, 0.3989, 0.8684], ["Si", 0.4473, 0.7303, 0.6784], ["O", 0.9923, 0.157, 0.6861], ["O", 0.4416, 0.8421, 0.7544], ["Si", 0.9052, 0.8247, 0.8408], ["O", 0.9306, 0.5493, 0.7893], ["O", 0.5052, 0.499, 0.9584], ["Pr", 0.2821, 0.9135, 0.7343], ["O", 0.2665, 0.3948, 0.8126], ["O", 0.8682, 0.1907, 0.9605], ["Pr", 0.6487, 0.8362, 0.729], ["O", 0.9498, 0.3442, 0.7769], ["O", 0.7036, 0.2086, 0.9125], ["O", 0.975, 0.8347, 0.9165], ["O", 0.1946, 0.3338, 0.6389], ["O", 0.2419, 0.9965, 0.898], ["O", 0.5233, 0.6732, 0.7733], ["O", 0.6731, 0.3056, 0.6392], ["Si", 0.0003, 0.3378, 0.9495], ["O", 0.1455, 0.1898, 0.8946], ["O", 0.3328, 0.6148, 0.6997], ["O", 0.4591, 0.1395, 0.7441]]}, "definitions": "The barrier for holes is the channel's valence edge less the insulator's, and that for electrons is the insulator's conduction edge less the channel's. By our own rule, the glass's valence edge passes over one filled level for every 20 anions, which in oxides usually puts it 0.2 to 0.7 eV under the highest, and with nitrogen can put it further. Its conduction edge passes over up to as many empty levels that are spread over fewer than ten atoms.", "run_times": ["r²SCAN and HSE06 on the channel's crystal in our DFT code (4 atoms): 11 s on 16 vCPUs (Intel Xeon).", "melt, quench and vibrations of the glass with PET-MAD, 6 runs (112 atoms): 1,250 to 3,687 s each on 4 vCPUs (AMD EPYC, Intel Xeon).", "r²SCAN relaxation of the glass in our DFT code, 6 runs (112 atoms): 266 to 708 s each on 16 vCPUs (Intel Xeon).", "levels of the glass in our DFT code, once with HSE06 and twice with dielectric-dependent PBE0, 6 runs (112 atoms): 241 to 460 s each on 16 vCPUs (AMD EPYC, Intel Xeon).", "melt and quench of the insulator on the channel with PET-MAD, 10 runs (289 atoms): 926 to 1,959 s each on 16 vCPUs (AMD EPYC, Intel Xeon).", "r²SCAN relaxation of the stack in our DFT code, 10 runs (379 atoms): 460 to 1,160 s each on 16 vCPUs (AMD EPYC, Intel Xeon)."]}